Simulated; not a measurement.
{"formula": "RbCrBr3", "space_group": "P-1", "property": "effective masses", "method": {"name": "r²SCAN+U+rVV10 without spin–orbit coupling or phonons, as the bare bands' conductivity masses, averaged over each edge's carriers at 300 K", "program": "The DFT code and BoltzTraP2 26.3.1"}, "notes": ["A carrier's mass is the harmonic mean over directions.", "The distance to the next band is the least at one k-point, among the states within 0.1 eV of the edge.", "A density-of-states mass is that of one band with both spins which would hold as many carriers.", "The moments are held in their order, which a real crystal may have lost at 300 K. Another order, even of nearly the same energy, can halve or double a heavy mass.", "Values are capped at 50 mₑ. A heavier mass is only rough, and the interpolation's noise can make it far too light.", "These masses can depend strongly on the U, and with the same U two codes differed by a quarter in one of our tests. Real carriers in such a crystal may hop as small polarons, which are left out.", "Coordinates of k are in the reciprocal axes of the conventional cell.", "The remaining notes are on the crystal's structure and ground state.", "In our tests on five chlorides and bromides, the gap in r²SCAN with a U was up to 1.5 eV too narrow.", "r²SCAN+U+rVV10 can choose the wrong magnetic order, or give one to a crystal that really has none.", "With a U, an order of the d orbitals can distort a crystal far more than it really does."], "caution": "Some of these results are doubtful; see the notes after them.", "values": {"electron_mass_mₑ": 3.9, "electron_masses_by_direction_mₑ": {"at 14° from b": 1.9, "at 14° from the normal to the ab plane": 4.3, "at 2° from the normal to the bc plane": "over 50"}, "electron_density_of_states_mass_mₑ": 5.1, "effective_density_of_conduction_states_at_300_K_per_cm3": 2.9e+20, "conduction_bottom_at": "near k = (0.22, 0.48, 0.04)", "distance_to_the_next_conduction_band_of_its_spin_eV": 2.1, "distance_to_the_conduction_bottom_of_the_other_spin_eV": 0.04, "hole_mass_mₑ": 6.1, "hole_masses_by_direction_mₑ": {"at 7° from b": 3.6, "at 6° from the normal to the ab plane": 5.7, "at 4° from a": 26}, "hole_density_of_states_mass_mₑ": 6.5, "effective_density_of_valence_states_at_300_K_per_cm3": 4.1e+20, "valence_top_at": "zone-boundary point k = (0.5, 0, 0)", "distance_to_the_next_valence_band_of_its_spin_eV": 1.01, "distance_to_the_valence_top_of_the_other_spin_eV": 0.02}, "structure": {"cell": {"a": 6.544, "b": 7.276, "c": 7.322, "alpha": 60.76, "beta": 88.94, "gamma": 85.82}, "sites": [["Rb", "2i", 0.2409, 0.67, 0.6607], ["Cr", "1a", 0, 0, 0], ["Cr", "1d", 0.5, 0, 0], ["Br", "2i", 0.2014, 0.1681, 0.6622], ["Br", "2i", 0.2309, 0.1636, 0.1559], ["Br", "2i", 0.3171, 0.6607, 0.1655]], "relaxed_in": "r²SCAN+U+rVV10 (U = 1 eV on Cr)", "starting_structure": "a guess, made by putting other elements into a known structure and scaling its cell"}, "ground_state": {"method": "r²SCAN+U+rVV10", "program": "dft", "energy_above_hull_meV_per_atom": 0, "magnetic_order": "ferrimagnetic"}, "notes_on_the_results": {"notes": ["Electrons, whose edge lies at a point near k = (0.22, 0.48, 0.04): 1.88 mₑ at 14° from b, 4.30 at 14° from the normal to the ab plane and 87 at 2° from the normal to the bc plane, with a harmonic mean of 3.86. Their density-of-states mass, that of one band with both spins which would hold as many carriers as all their valleys do, is 5.10 mₑ. At the edge's own wavevector, the next band of its spin lies 2.33 eV higher. Among the states within 0.1 eV of the edge, that vertical distance falls to about 2.10 eV. The other spin's edge lies about 0.04 eV higher.", "The gap of these bands, 1.29 eV, is well under HSE06's, 2.81, but HSE06 can overstate the gaps of such compounds, so either may be the nearer.", "The remaining notes are on the crystal's structure and ground state.", "The crystal's relaxation began in space group C2/m with 10 atoms in the primitive cell, and didn't keep that symmetry.", "Its opposed Cr moments are equal, as in an antiferromagnet, and it counts as ferrimagnetic only because no symmetry relates their sites."], "on_the_method": {"known_error": "We have no test on magnets or on bands as narrow as its electrons' and holes', whose masses depend strongly on the functional and the U, and whose real carriers often hop as small polarons."}}, "run_times": {"this_property": ["r²SCAN+U+rVV10 single point with band energies, 6 runs (10 atoms, 140 k-points, spin-polarised): from 21 s (bands at 20 k-points) to 52 s (bands at 307 k-points) on 16 vCPUs (Intel Xeon), summing to 3.5 min.", "BoltzTraP2, band interpolation and Boltzmann transport (10 atoms, 4 bands, 397 irreducible k-points): 6 s on 4 vCPUs (Intel Xeon).", "Together these used 57 vCPU-minutes."]}}